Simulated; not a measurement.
{"formula": "Pd2AgAu5", "space_group": "Pbam", "property": "Mössbauer parameters", "of": {"nucleus": "197Au"}, "method": {"name": "r²SCAN", "program": "dft", "known_error": "Those of linear gold(I) were 11 to 38% too small, and those of square-planar gold(III) up to 1.9 mm/s off, most of all where the measured one is near zero."}, "notes": ["Spin–orbit coupling is left out, which can move the gradients at and beside Au. In our tests it moved some heavy elements' by next to nothing, and Bi's in Bi₂Se₃ by over half.", "Where the asymmetry is near 1, the signs and Vzz's axis say little."], "caution": "Some of these results are doubtful; see the notes after them.", "structure": {"cell": {"a": 5.752, "b": 11.528, "c": 4.05}, "sites": [["Pd", "4g", 0.2489, 0.3748, 0], ["Ag", "2b", 0, 0, 0.5], ["Au", "2d", 0, 0.5, 0.5], ["Au", "4g", 0.2498, 0.1243, 0], ["Au", "4h", -0.0003, 0.751, 0.5]], "relaxed_in": "r²SCAN", "starting_structure": "a calculated one from the Alexandria database"}, "values": {"sites": {"Au1": {"isomer_shift_mm_per_s": null, "quadrupole_splitting_mm_per_s": 0.61, "Vzz_1e21_V_per_m2": 5.06, "asymmetry": 0.91, "Vzz_axis": "at 49° to its shortest bond (to Au)"}, "Au2": {"isomer_shift_mm_per_s": null, "quadrupole_splitting_mm_per_s": 0.5, "Vzz_1e21_V_per_m2": 4.14, "asymmetry": 0.96, "Vzz_axis": "along c"}, "Au3": {"isomer_shift_mm_per_s": null, "quadrupole_splitting_mm_per_s": 0.37, "Vzz_1e21_V_per_m2": 3.44, "asymmetry": 0.37, "Vzz_axis": "at 32° to its shortest bond (to Ag)"}}}, "ground_state": {"method": "r²SCAN", "program": "dft", "energy_above_hull_meV_per_atom": 3, "magnetic_order": "none"}, "notes_on_the_results": {"notes": ["The parameters are for atoms at rest. Velocities are for the γ ray of 77.3 keV. The splitting has the sign of eQVzz, for the ground level's tabulated quadrupole moment Q of +547 mb (Stone, IAEA, INDC(NDS)-0833, 2021). A site's number counts its element's sites in the structure's order.", "At Au1 the isomer shift comes out as +0.10 mm/s.", "At Au1, a coarser mesh of k-points changes the quadrupole splitting by 0.03 mm/s.", "At Au2 the isomer shift comes out as +0.05 mm/s.", "At Au3 the isomer shift comes out as −0.15 mm/s.", "By Löwdin's projections in the DFT code, Au1's d orbitals hold 9.77 electrons, and dxy + dx²−y² − (dxz + dyz)/2 − dz² is 0.00, with z along the axis of Vzz; Au2's d orbitals hold 9.76 electrons, and dxy + dx²−y² − (dxz + dyz)/2 − dz² is +0.01, with z along the axis of Vzz; Au3's d orbitals hold 9.76 electrons, and dxy + dx²−y² − (dxz + dyz)/2 − dz² is 0.00, with z along the axis of Vzz. These counts move charge from anions to cations, so they compare only between sites with like neighbours, and to about 0.03 electron. A positive imbalance makes Vzz more positive, but uneven p orbitals, which aren't counted, often outweigh it.", "The isomer shift is against a source in Pt, from the density at the nucleus by a straight line that is fitted to the measured shifts of 12 sites. It misses those by nearly a fifth of their range, so the shift isn't given as a value."]}, "run_times": {"this_property": ["r²SCAN single point with electric field gradients (16 atoms, 704 k-points): 2.1 min on 4 vCPUs (Intel Xeon).", "r²SCAN single point with electric field gradients on a coarser k-mesh as a check (16 atoms, 324 k-points): 54 s on 4 vCPUs (Intel Xeon).", "r²SCAN single point (16 atoms, 324 k-points): 16 s on 16 vCPUs (AMD EPYC).", "Together these used 16 vCPU-minutes."]}}